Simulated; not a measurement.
{"formula": "CsUNbO6", "space_group": "P2_1/c", "property": "electric field gradients and quadrupole couplings", "method": {"name": "r²SCAN", "program": "dft", "known_error": "In our tests on 74 crystals, 83 quadrupole couplings of various elements lay typically 10% from the measured ones, and within 25% four times in five, though small ones can be far off."}, "notes": ["The gradients are for atoms at rest. Vzz is the tensor's principal value of largest size. A coupling is the size of eQVzz/h, for the isotope's tabulated quadrupole moment Q (Stone, IAEA, INDC(NDS)-0833, 2021). A site's number counts its element's sites in the structure's order. The gradients are calculated with harder PAW data than usual, which can change the gradients at elements other than U by about a tenth.", "Spin–orbit coupling is left out, which can move the gradients at and beside U. In our tests it moved some heavy elements' by next to nothing, and Bi's in Bi₂Se₃ by over half.", "The remaining notes are on the crystal's structure and ground state.", "Where empty 5f levels set the gap, that in r²SCAN can be far narrower than a hybrid functional's, and we haven't tested it against measurement.", "With spin–orbit coupling a gap in r²SCAN is usually too narrow, so it needn't be nearer the real one than the gap without."], "caution": "The crystal's structure or ground state is in some doubt; see the notes after the results.", "structure": {"cell": {"a": 7.577, "b": 8.729, "c": 10.703, "beta": 104.61}, "sites": [["Cs", "4e", 0.0384, 0.2262, 0.3585], ["U", "4e", 0.4872, 0.0177, 0.1784], ["Nb", "4e", 0.3865, 0.6504, 0.9444], ["O", "4e", 0.1515, 0.6329, 0.9288], ["O", "4e", 0.2469, 0.0604, 0.1262], ["O", "4e", 0.2723, 0.0222, 0.7676], ["O", "4e", 0.425, 0.7126, 0.7795], ["O", "4e", 0.4655, 0.0585, 0.3895], ["O", "4e", 0.4646, 0.6473, 0.5052]], "relaxed_in": "r²SCAN", "starting_structure": "a measured one from the Crystallography Open Database"}, "values": {"sites": {"Cs": {"Vzz_1e21_V_per_m2": -7.68, "asymmetry": 0.43, "isotope": "133Cs", "quadrupole_coupling_size_MHz": 0.637, "highest_NQR_line_MHz": 0.134}, "U": {"Vzz_1e21_V_per_m2": 89.2, "asymmetry": 0.37, "Vzz_axis": "towards a neighbouring O"}, "Nb": {"Vzz_1e21_V_per_m2": 5.69, "asymmetry": 0.41, "isotope": "93Nb", "quadrupole_coupling_size_MHz": 44.0, "highest_NQR_line_MHz": 7.23}, "O1": {"Vzz_1e21_V_per_m2": -1.43, "asymmetry": 0.29, "isotope": "17O", "quadrupole_coupling_size_MHz": 0.885, "highest_NQR_line_MHz": 0.261}, "O2": {"Vzz_1e21_V_per_m2": 0.91, "asymmetry": 0.63, "isotope": "17O", "quadrupole_coupling_size_MHz": 0.564, "highest_NQR_line_MHz": 0.159}, "O3": {"Vzz_1e21_V_per_m2": 0.91, "asymmetry": 0.24, "isotope": "17O", "quadrupole_coupling_size_MHz": 0.563, "highest_NQR_line_MHz": 0.167}, "O4": {"Vzz_1e21_V_per_m2": -3.43, "asymmetry": 0.59, "isotope": "17O", "quadrupole_coupling_size_MHz": 2.12, "highest_NQR_line_MHz": 0.6}, "O5": {"Vzz_1e21_V_per_m2": -2.48, "asymmetry": 0.47, "isotope": "17O", "quadrupole_coupling_size_MHz": 1.54, "highest_NQR_line_MHz": 0.443}, "O6": {"Vzz_1e21_V_per_m2": -3.45, "asymmetry": 0.28, "isotope": "17O", "quadrupole_coupling_size_MHz": 2.14, "highest_NQR_line_MHz": 0.632}}}, "ground_state": {"method": "r²SCAN", "program": "dft", "energy_above_hull_meV_per_atom": 0, "magnetic_order": "none"}, "notes_on_the_results": {"notes": ["The remaining notes are on the crystal's structure and ground state.", "The ground state's band edges weren't searched for again with spin–orbit coupling, so its gap with that may be too wide."]}, "run_times": {"this_property": ["r²SCAN single point with electric field gradients (36 atoms, 60 k-points, 800 eV cutoff): 98 s on 16 vCPUs (AMD EPYC)."]}}